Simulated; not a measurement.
{"formula": "ZrGa3Al2", "space_group": "Cmmm", "property": "plasma frequency and Fermi velocity", "method": {"name": "r²SCAN", "program": "The DFT code and BoltzTraP2 26.3.1", "known_error": "In our tests on 28 metals, its plasma frequencies missed the measured ones by 13% in the median and were mostly too high, most of all in the magnets Fe and FeSn, at 1.7 and 2.6 times the measured."}, "notes": ["BoltzTraP2 interpolated the bands from 2346 irreducible k-points. The sums over the Fermi surface are at 300 K, without spin–orbit coupling. The plasma frequency is Drude's, unscreened. All electrons are taken to have one mean free path λ, which isn't calculated. Correlations that make electrons heavier are left out."], "structure": {"cell": {"a": 4.009, "b": 13.027, "c": 3.887}, "sites": [["Zr", "2a", 0, 0, 0], ["Ga", "2c", 0.5, 0, 0.5], ["Ga", "4j", 0, 0.1727, 0.5], ["Al", "4i", 0, 0.3327, 0]], "relaxed_in": "r²SCAN", "starting_structure": "a calculated one from the Alexandria database"}, "values": {"plasma_frequency_eV": 5.46, "rms_fermi_velocity_1e5_m_per_s": 6.97, "resistivity_times_mean_free_path_1e-16_ohm_m2": 12.5, "lowest_plasma_frequency_eV": 4.92, "highest_plasma_frequency_eV": 5.99, "resistivity_times_mean_free_path_along_best_axis_1e-16_ohm_m2": 9.75, "resistivity_times_mean_free_path_along_worst_axis_1e-16_ohm_m2": 15.9}, "ground_state": {"method": "r²SCAN", "program": "dft", "energy_above_hull_meV_per_atom": 131, "magnetic_order": "none"}, "notes_on_the_results": {"notes": ["The plasma frequency is 5.99 eV along b, 5.41 along a and 4.92 along c, with a root mean square of 5.46. On their own k-mesh, these sums have 0.40 states per eV and atom at the Fermi level.", "The resistivity times λ is 9.75 × 10⁻¹⁶ Ω m² along b, 13.3 along a and 15.9 along c, with a harmonic mean of 12.5."]}, "run_times": {"this_property": ["r²SCAN single point with band energies (6 atoms, 400 k-points, bands at 129 k-points): 17 s on 4 vCPUs (Intel Xeon).", "r²SCAN single point with band energies, 6 runs (6 atoms, 400 k-points): from 7 s (bands at 320 k-points) to 22 s (bands at 2,346 k-points) on 16 vCPUs (Intel Xeon), summing to 73 s.", "BoltzTraP2, band interpolation and Boltzmann transport, 4 runs (6 atoms, 5 bands): from 9 s (129 irreducible k-points) to 39 s (2,346 irreducible k-points) on 4 vCPUs (AMD EPYC), summing to 71 s.", "Together these used 25 vCPU-minutes."]}}